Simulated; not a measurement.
{"material": "amorphous SiO₂/largely crystalline HfO₂ with an oxide layer of 50% Ce and 50% Cs, at 3.6×10¹⁴ cations/cm²", "family": "thinner and thicker dipole layers between amorphous silica and largely crystalline hafnia", "design": {"dopant": "Ce", "codopant": "Cs", "share": 50, "cations": 4}, "added_cations_1e14_per_cm2": {"Ce": 1.81, "Cs": 1.81}, "method": "Learned potentials made this structure. NEP89 quenched the two films, and PET-MAD relaxed them, and then, with every mass set to 25 u, melted the middle of the stack at 5000 K, held it at 3200 K for 4.5 ps, cooled it to 1400 K in 9 ps and then to 100 K, and relaxed it. r²SCAN at 500 eV (PAW, Γ point, dipole correction) then relaxed it for up to 12 steps, towards 0.12 eV/Å. Atoms tagged 0 stayed where the potentials put them, and those tagged 2 moved as one body. The undoped stacks' and crystalline oxides' values were calculated beforehand in the DFT code, with the same PAW files. A threshold shift is the vacuum step of a blank, which is the same stack with a layer of HfO₂, less this stack's. The blank's layer has as many cations as this one. What HSE06 adds to the blank is taken from a blank with eight. No cell was tested for whether bonds still join the silica to the hafnia.", "check_against_measurements": "At this dose the method failed its check. With La, Al and Y, mean shifts from the blank were 0.165 V off, where predicting no shift gives 0.166, though the three came out in the measured order. From the stack with no layer, which wasn't the check's zero, they were 0.05 V off. The measured values were interpolated or scaled from other doses, and the other elements and quantities are unchecked at this one. No measured shift was compared for Ce. No measured shift was compared for Cs.", "limits": "There is no silicon channel, gate metal or fixed charge, and the layer was put at the interface by hand. The potentials have no explicit long-range electrostatics. PET-MAD's energies favour large dipoles more than r²SCAN's do, so it probably exaggerates differences between layers. The slab's free faces can set its gap. The melt's height is fixed by an assumed volume for each oxide, which the added thickness mostly repeats.", "note": "This is one small glass. Its step scatters from glass to glass by 0.6 to 1.2 V, depending on the layer, so only the mean of many is a prediction. A state's shares are as the DFT code divides it among the atoms, and another division would give other shares.", "zero_of_the_shifts": "The blank only adds HfO₂ to HfO₂, which should shift nothing, yet its vacuum step lies 0.21 ± 0.05 V from that of the stack with no layer, for an unknown cause. So the zero of these shifts is unsure by about that much, and those from the blank were mostly more negative than the measured ones.", "threshold_shift_of_all_cells_V": {"mean": -0.886, "standard_error": 0.075, "cells": 119, "mean_from_the_stack_with_no_layer": -0.658}, "r2SCAN": {"vacuum_step_hafnia_less_silica_eV": -1.129, "slab_gap_eV": 2.443, "highest_filled_state_shares": {"Si": 0.01, "O": 0.92, "Hf": 0.03, "Ce": 0.04, "Cs": 0.0}, "lowest_empty_state_shares": {"Si": 0.0, "O": 0.03, "Hf": 0.0, "Ce": 0.97, "Cs": 0.0}, "threshold_shift_V": -0.695, "largest_force_left_eV_per_angstrom": 0.099, "dopants": {"Ce": {"effective_coordination_number": 5.45, "oxygen_bond_angstrom": 2.237, "share_of_its_oxygens_on_Si": 0.4, "share_of_its_oxygens_on_Hf": 0.6}, "Cs": {"effective_coordination_number": 8.32, "oxygen_bond_angstrom": 3.311, "share_of_its_oxygens_on_Si": 0.76, "share_of_its_oxygens_on_Hf": 0.35}}, "Si_O_Si_bridges": 44, "oxygens_on_one_Si": 8, "O_O_bonds": 0}, "structure_from_the_learned_potentials": {"cell_angstrom": [10.5, 10.5, 28.0], "elements": "Si O Si O O O O O O Si O O Si O O O Si O O O Si O O O Si O O O O O Si O Si Si Si Si Si Si O O O O O Si Si O O O Si O O Si O Si Si O O Si O Si O O O O Si O O O O O Si O O Hf O O O O O O O O Hf Hf O Hf O O Hf O O O O O O O O O Hf Hf Hf Hf Hf Hf Hf O Hf O O O O O Hf Hf Hf Hf O O O Hf O O O Hf O O O Hf O O O O O Hf Hf O O O O Hf O Hf O O Ce O O Ce Cs O O O Cs", "tags": "001010011000010001111111000001010000111000110110110101100110010001101110211221221112112121212112221212111221111211212211222211222212122112121221111111111", "positions_angstrom": [[4.132, 8.754, 5.805], [2.688, 8.373, 5.104], [9.962, 8.951, 15.416], [7.721, 10.191, 6.167], [9.544, 7.756, 14.374], [3.812, 10.216, 6.413], [1.936, 1.716, 5.924], [4.228, 2.525, 10.143], [4.58, 10.361, 9.755], [5.612, 3.394, 6.517], [0.353, 2.418, 8.014], [10.269, 0.332, 6.52], [8.254, 7.881, 8.341], [9.338, 2.828, 10.21], [8.756, 3.938, 7.776], [3.432, 5.638, 8.224], [9.342, 2.672, 8.607], [1.454, 0.156, 13.022], [9.874, 5.264, 13.418], [6.812, 2.255, 10.188], [4.334, 8.926, 10.488], [5.74, 4.615, 10.563], [7.733, 3.766, 12.117], [1.429, 6.537, 10.022], [0.407, 1.832, 6.475], [3.043, 1.366, 8.193], [9.001, 9.326, 8.324], [4.945, 4.82, 6.094], [0.233, 7.231, 5.425], [1.287, 7.066, 12.756], [9.237, 6.753, 5.864], [3.486, 7.969, 9.523], [8.638, 3.799, 6.149], [2.546, 6.866, 8.848], [3.883, 5.871, 6.669], [1.753, 7.31, 5.951], [0.793, 7.488, 11.217], [6.453, 4.8, 12.045], [2.298, 0.857, 10.657], [9.83, 2.774, 5.648], [2.514, 5.866, 5.773], [5.71, 3.415, 8.121], [8.274, 1.14, 12.082], [0.574, 0.914, 14.172], [7.04, 8.724, 5.947], [6.988, 6.322, 12.11], [0.96, 8.602, 15.854], [8.46, 1.379, 8.129], [5.63, 3.237, 9.723], [9.842, 10.348, 14.545], [4.424, 7.41, 6.693], [10.153, 6.798, 13.211], [5.634, 8.903, 5.143], [7.149, 7.744, 11.31], [8.064, 2.44, 11.217], [9.16, 6.843, 7.486], [8.917, 5.226, 5.436], [3.568, 1.128, 9.682], [7.883, 7.49, 9.849], [3.354, 1.25, 6.625], [6.888, 8.104, 7.469], [9.738, 7.204, 11.638], [7.098, 3.296, 5.852], [4.581, 2.198, 6.113], [8.854, 0.055, 7.279], [1.501, 1.111, 15.461], [5.443, 4.358, 13.225], [1.863, 7.658, 7.57], [7.55, 8.914, 12.326], [5.614, 8.112, 10.889], [2.022, 10.099, 11.652], [8.114, 7.74, 5.201], [9.332, 1.415, 22.842], [6.094, 3.097, 14.747], [8.137, 4.912, 19.257], [6.523, 1.413, 22.892], [9.333, 4.918, 22.84], [7.841, 2.158, 14.77], [1.593, 3.164, 21.081], [4.088, 8.414, 22.843], [6.562, 9.145, 15.422], [0.016, 2.329, 13.711], [1.84, 8.595, 17.643], [0.127, 10.162, 22.469], [0.604, 4.796, 15.898], [4.494, 3.122, 18.649], [4.083, 1.42, 22.838], [5.507, 4.884, 18.84], [7.96, 1.415, 21.369], [5.542, 1.406, 18.7], [4.124, 6.663, 20.884], [3.233, 10.13, 17.255], [9.339, 8.416, 22.843], [7.311, 4.743, 15.208], [5.595, 1.307, 13.894], [4.08, 4.918, 22.844], [6.522, 4.913, 22.894], [4.118, 3.171, 20.883], [6.928, 4.897, 17.252], [5.377, 6.664, 22.469], [6.946, 8.208, 17.066], [2.712, 4.915, 21.367], [9.456, 3.237, 18.781], [9.373, 6.621, 18.814], [4.293, 6.605, 18.668], [6.843, 3.165, 21.08], [0.13, 6.664, 22.465], [8.243, 6.59, 17.16], [8.983, 9.224, 16.742], [8.679, 1.33, 19.106], [8.521, 3.564, 17.12], [9.369, 3.163, 20.886], [1.697, 4.7, 17.5], [2.015, 1.383, 17.329], [7.96, 4.915, 21.369], [4.466, 10.285, 18.856], [9.372, 10.163, 20.885], [1.273, 4.915, 22.89], [8.147, 8.433, 19.177], [9.455, 9.989, 18.722], [1.273, 1.413, 22.896], [6.529, 8.416, 22.895], [6.846, 10.163, 21.077], [5.372, 3.165, 22.467], [5.544, 8.637, 18.47], [3.433, 9.283, 11.82], [6.848, 6.666, 21.082], [5.38, 10.163, 22.467], [1.596, 10.165, 21.081], [4.123, 10.161, 20.886], [0.752, 10.46, 18.077], [9.373, 6.666, 20.883], [3.074, 3.175, 17.166], [2.715, 8.416, 21.369], [2.709, 1.415, 21.37], [3.003, 1.441, 19.234], [3.018, 4.92, 19.216], [1.599, 6.666, 21.075], [0.224, 8.11, 18.737], [0.123, 3.163, 22.469], [2.699, 6.664, 17.322], [7.965, 8.415, 21.37], [1.28, 8.413, 22.892], [3.087, 8.391, 19.288], [7.28, 0.091, 13.758], [5.635, 6.603, 16.987], [0.178, 5.108, 18.76], [9.393, 3.83, 14.963], [1.59, 3.754, 11.65], [5.608, 3.384, 16.703], [0.66, 2.767, 17.914], [1.032, 9.05, 10.9], [4.146, 7.273, 14.264]]}, "structure_after_r2SCAN": {"cell_angstrom": [10.5, 10.5, 28.0], "elements": "Si O Si O O O O O O Si O O Si O O O Si O O O Si O O O Si O O O O O Si O Si Si Si Si Si Si O O O O O Si Si O O O Si O O Si O Si Si O O Si O Si O O O O Si O O O O O Si O O Hf O O O O O O O O Hf Hf O Hf O O Hf O O O O O O O O O Hf Hf Hf Hf Hf Hf Hf O Hf O O O O O Hf Hf Hf Hf O O O Hf O O O Hf O O O Hf O O O O O Hf Hf O O O O Hf O Hf O O Ce O O Ce Cs O O O Cs", "tags": "001010011000010001111111000001010000111000110110110101100110010001101110211221221112112121212112221212111221111211212211222211222212122112121221111111111", "positions_angstrom": [[4.132, 8.754, 5.805], [2.688, 8.373, 5.104], [10.477, 8.777, 15.432], [7.721, 10.191, 6.167], [9.899, 7.626, 14.429], [3.812, 10.216, 6.413], [1.936, 1.716, 5.924], [4.332, 2.43, 10.144], [4.675, 10.296, 9.624], [5.612, 3.394, 6.517], [0.353, 2.418, 8.014], [10.269, 0.332, 6.52], [8.254, 7.881, 8.341], [9.407, 2.838, 10.2], [8.756, 3.938, 7.776], [3.432, 5.638, 8.224], [9.342, 2.672, 8.607], [1.784, -0.092, 13.051], [10.2, 5.135, 13.398], [6.911, 2.213, 10.167], [4.486, 8.861, 10.382], [5.795, 4.521, 10.63], [7.832, 3.662, 12.14], [1.447, 6.487, 9.99], [0.407, 1.832, 6.475], [3.043, 1.366, 8.193], [9.001, 9.326, 8.324], [4.945, 4.82, 6.094], [0.233, 7.231, 5.425], [1.504, 7.004, 12.69], [9.237, 6.753, 5.864], [3.556, 7.919, 9.488], [8.638, 3.799, 6.149], [2.546, 6.866, 8.848], [3.883, 5.871, 6.669], [1.753, 7.31, 5.951], [0.893, 7.441, 11.207], [6.568, 4.713, 12.082], [2.421, 0.769, 10.648], [9.83, 2.774, 5.648], [2.514, 5.866, 5.773], [5.71, 3.415, 8.121], [8.464, 1.05, 12.009], [1.01, 0.743, 14.193], [7.04, 8.724, 5.947], [7.078, 6.245, 12.088], [1.486, 8.393, 15.8], [8.46, 1.379, 8.129], [5.71, 3.182, 9.723], [10.284, 10.205, 14.63], [4.424, 7.41, 6.693], [10.419, 6.678, 13.221], [5.634, 8.903, 5.143], [7.27, 7.664, 11.294], [8.172, 2.364, 11.2], [9.16, 6.843, 7.486], [8.917, 5.226, 5.436], [3.653, 1.061, 9.637], [8.027, 7.42, 9.852], [3.354, 1.25, 6.625], [6.888, 8.104, 7.469], [9.87, 7.149, 11.709], [7.098, 3.296, 5.852], [4.581, 2.198, 6.113], [8.854, 0.055, 7.279], [2.005, 0.934, 15.426], [5.67, 4.299, 13.353], [1.863, 7.658, 7.57], [7.668, 8.792, 12.343], [5.776, 8.062, 10.764], [2.217, 9.976, 11.606], [8.114, 7.74, 5.201], [10.059, 1.113, 22.786], [6.561, 2.973, 14.734], [8.82, 4.63, 19.207], [7.25, 1.11, 22.836], [10.06, 4.615, 22.784], [8.305, 2.007, 14.697], [2.32, 2.862, 21.024], [4.816, 8.111, 22.787], [7.112, 8.966, 15.504], [0.464, 2.138, 13.674], [2.482, 8.306, 17.556], [0.854, 9.86, 22.413], [1.27, 4.494, 15.79], [5.147, 2.84, 18.591], [4.81, 1.118, 22.782], [6.172, 4.606, 18.842], [8.688, 1.112, 21.313], [6.195, 1.118, 18.625], [4.851, 6.361, 20.827], [3.874, 9.838, 17.157], [10.066, 8.113, 22.787], [7.837, 4.565, 15.203], [5.986, 1.172, 14.01], [4.807, 4.615, 22.788], [7.249, 4.611, 22.837], [4.845, 2.868, 20.827], [7.562, 4.653, 17.265], [6.104, 6.362, 22.413], [7.576, 7.951, 17.07], [3.439, 4.613, 21.311], [10.12, 2.957, 18.716], [10.045, 6.344, 18.761], [4.93, 6.313, 18.621], [7.57, 2.862, 21.024], [0.857, 6.362, 22.408], [8.894, 6.32, 17.121], [9.553, 9.005, 16.782], [9.355, 1.053, 19.072], [9.142, 3.288, 17.071], [10.096, 2.861, 20.83], [2.346, 4.408, 17.391], [2.665, 1.102, 17.259], [8.687, 4.612, 21.313], [5.11, 10.009, 18.781], [10.099, 9.86, 20.829], [2.001, 4.612, 22.834], [8.833, 8.134, 19.153], [10.135, 9.714, 18.702], [2.0, 1.111, 22.84], [7.256, 8.113, 22.838], [7.574, 9.861, 21.021], [6.1, 2.862, 22.411], [6.216, 8.368, 18.49], [3.64, 9.196, 11.74], [7.575, 6.363, 21.026], [6.107, 9.86, 22.411], [2.324, 9.862, 21.025], [4.85, 9.859, 20.83], [1.42, 10.182, 18.04], [10.1, 6.363, 20.827], [3.726, 2.88, 17.085], [3.443, 8.113, 21.313], [3.436, 1.112, 21.314], [3.672, 1.148, 19.166], [3.684, 4.619, 19.139], [2.326, 6.364, 21.019], [0.89, 7.829, 18.661], [0.85, 2.861, 22.413], [3.332, 6.386, 17.247], [8.692, 8.112, 21.314], [2.007, 8.11, 22.836], [3.737, 8.105, 19.21], [7.691, -0.025, 13.811], [6.264, 6.342, 16.988], [0.837, 4.832, 18.647], [9.897, 3.641, 14.938], [1.879, 3.751, 11.652], [6.231, 3.145, 16.716], [1.326, 2.484, 17.878], [1.162, 8.989, 10.866], [4.66, 7.335, 14.248]]}, "run_times": ["melt and quench of 2 cells with the learned potential PET-MAD, 64 runs (153 atoms): 3,071 to 5,132 s each on 4 vCPUs (AMD EPYC, Intel Xeon).", "r²SCAN relaxation, 125 runs (153 atoms): 310 to 4,930 s each on 16 vCPUs (AMD EPYC, Intel Xeon).", "HSE06 single point, 4 runs (153 atoms): 398 to 984 s each on 16 vCPUs (AMD EPYC, Intel Xeon).", "r²SCAN relaxation, with no result as it passed its time limit: 21,604 s on 16 vCPUs (AMD EPYC)."]}